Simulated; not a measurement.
{"film": "amorphous In–Ga–Zn oxide (In:Ga:Zn = 3:2:1)", "defect": "none", "method": "Plane-wave PAW DFT in VASP 6.6.1, with the potentials In_d, Ga_d_GW, Zn, O and H, at 450 eV, in a periodic amorphous cell of about 72 metal atoms, made self-consistent at the one k-point (¼, ¼, ¼). Each run begins with a rough one in PBEsol, which in a charged cell gives a BRMIX warning, as it starts from neutral atoms. Every run is a single point at a structure that r²SCAN relaxed in our DFT code, in a cell that a learned potential had quenched. r²SCAN and LAK are meta-GGAs, and HSE06 is a screened hybrid. A shift is a core electron's binding energy, as XPS sees it, less its element's mean in the perfect cell. An initial-state shift has no hole, and is that of the depth of r²SCAN's 1s level, for the metals too. A shift with the hole comes from the cost in total energy of taking an electron from one atom's O 1s, In 3d, Ga 2p or Zn 2p shell and out of the cell, while the valence electrons relax, without spin, and the atoms and the other core electrons are held. That cost less the 1s level's depth is set against its mean over eight O, or two atoms of that metal, drawn at random from the perfect cell, and the difference is added to the initial-state shift. So a cell's drawn atoms of one element have the same mean shift in every method, and the methods' agreement on the metals is partly by construction. The crystals were relaxed in r²SCAN in VASP, and then run likewise. In, Ga and Zn count as bonded to O within 2.65, 2.35 and 2.5 Å, and to H within 2.45, 2.2 and 2.25, and H to O within 1.3.", "film's_making": "The film is modelled by 8 cubic, periodic and stoichiometric cells of 174 atoms, with no surface and no hydrogen of their own. A learned potential cooled each from a melt, at 10 K/ps from 1,900 to 700 K, at no pressure. r²SCAN relaxed the cells to zero pressure, though a cube keeps a shear stress of about 1 GPa, and aged them: it put a vacancy (neutral, and +2) or a proton at each O, or a hydride beside each metal atom, relaxed, undid that and relaxed again, and kept any form that was over 0.04 eV lower with no O–O or metal–metal bond. A wider search can still find lower ones. A sputtered or ALD film isn't made so, and its structure may differ.", "known_errors": "An initial-state shift can have the wrong sign beside a defect: in our first 450 or so defects, r²SCAN's hole added 0.4 to 1.0 eV at a hydroxyl, and took 0.3 to 1.0 eV from a metal with trapped electrons, 0.2 ± 0.1 from a hydride's metal and 0.1 ± 0.2 from an O beside a vacancy. Beside a charged defect that was alone, with no free carriers, the shifts would be roughly 0.2 eV higher for each positive charge and lower for each negative one, which can be 100% of them, and that isn't added. The few drawn atoms leave the zero of the shifts with a hole unsure by about 0.04 eV, or 8% of a shift of 0.5 eV. In five defects' cells, a cutoff of 600 eV or four k-points moved r²SCAN's shifts by at most 0.01 eV, or 2% of their mean size. Between gases, such shifts were within about 5% of those of PySCF with all electrons, though each metal had only two or three gases. No larger cell was tried, and no second code has repeated a film.", "lab_check": "Against hydroxyls' measured O 1s shifts in eight crystalline hydroxides and oxyhydroxides, r²SCAN's were 14% (0.16 eV) off on average, mostly too small, which passes our bar of 25%. LAK's and HSE06's were 12% off. In amorphous InGaZnO₄, ZnGa₂O₄ and ZnAl₂O₄, seven separations of O 1s from a metal's line, less the same in that metal's own oxide, were 92% (0.23 eV) off in r²SCAN, which misses that bar, though the sources themselves scatter by 0.1 to 0.3 eV. The shifts of metal–metal bonds in GaSe and InSe had the right sign and were 33% too small, but are too few for a test. No shift at a vacancy or a hydride was checked.", "series": "XPS shifts: perfect cells of amorphous In–Ga–Zn oxide (In:Ga:Zn = 3:2:1)", "cell": {"name": "cell 6", "atoms": "In36 Ga24 Zn12 O102", "side_Å": 13.09, "film's_density_g/cm³": 6.15}, "atoms": [{"line": "In 3d of atom 12", "neighbours": "O at 2.07, 2.16, 2.18, 2.29, 2.30 and 2.33 Å; nearest metal In at 3.29 Å", "initial-state_shift_in_r²SCAN_eV": -0.05, "shift_with_the_hole_eV": {"r²SCAN": -0.08, "LAK": -0.09, "HSE06": -0.1}}, {"line": "In 3d of atom 17", "neighbours": "O at 2.09, 2.12, 2.13, 2.20 and 2.23 Å; nearest metal Ga at 3.27 Å", "initial-state_shift_in_r²SCAN_eV": 0.18, "shift_with_the_hole_eV": {"r²SCAN": 0.21, "LAK": 0.22, "HSE06": 0.22}}, {"line": "Ga 2p of atom 41", "neighbours": "O at 1.82, 1.82, 1.85 and 1.87 Å; nearest metal Ga at 3.15 Å", "initial-state_shift_in_r²SCAN_eV": -0.24, "shift_with_the_hole_eV": {"r²SCAN": -0.22, "LAK": -0.24, "HSE06": -0.22}}, {"line": "Ga 2p of atom 52", "neighbours": "O at 1.87, 1.88, 1.90, 1.91 and 2.15 Å; nearest metal Zn at 3.02 Å", "initial-state_shift_in_r²SCAN_eV": -0.1, "shift_with_the_hole_eV": {"r²SCAN": -0.12, "LAK": -0.11, "HSE06": -0.12}}, {"line": "Zn 2p of atom 65", "neighbours": "O at 1.97, 2.01, 2.06, 2.10 and 2.16 Å; nearest metal Ga at 3.01 Å", "initial-state_shift_in_r²SCAN_eV": -0.09, "shift_with_the_hole_eV": {"r²SCAN": -0.11, "LAK": -0.1, "HSE06": -0.11}}, {"line": "Zn 2p of atom 69", "neighbours": "O at 1.98, 2.01, 2.04, 2.12 and 2.22 Å; nearest metal In at 3.06 Å", "initial-state_shift_in_r²SCAN_eV": -0.49, "shift_with_the_hole_eV": {"r²SCAN": -0.47, "LAK": -0.48, "HSE06": -0.47}}, {"line": "O 1s of atom 77", "neighbours_(and_how_many_O_each_metal_has)": "Ga at 1.82 Å (4 O), Zn at 1.95 Å (4 O), Ga at 1.98 Å (5 O)", "initial-state_shift_in_r²SCAN_eV": -0.03, "shift_with_the_hole_eV": {"r²SCAN": 0.18, "LAK": 0.2, "HSE06": 0.15}}, {"line": "O 1s of atom 92", "neighbours_(and_how_many_O_each_metal_has)": "Zn at 1.90 Å (4 O), In at 2.08 Å (5 O), In at 2.10 Å (6 O)", "initial-state_shift_in_r²SCAN_eV": -0.81, "shift_with_the_hole_eV": {"r²SCAN": -0.89, "LAK": -0.92, "HSE06": -0.93}}, {"line": "O 1s of atom 109", "neighbours_(and_how_many_O_each_metal_has)": "Ga at 1.80 Å (4 O), In at 2.10 Å (5 O), In at 2.16 Å (6 O)", "initial-state_shift_in_r²SCAN_eV": 0.04, "shift_with_the_hole_eV": {"r²SCAN": 0.18, "LAK": 0.19, "HSE06": 0.19}}, {"line": "O 1s of atom 132", "neighbours_(and_how_many_O_each_metal_has)": "In at 2.07 Å (5 O), In at 2.16 Å (5 O), In at 2.17 Å (5 O), In at 2.30 Å (5 O)", "initial-state_shift_in_r²SCAN_eV": 0.19, "shift_with_the_hole_eV": {"r²SCAN": 0.09, "LAK": 0.09, "HSE06": 0.12}}, {"line": "O 1s of atom 139", "neighbours_(and_how_many_O_each_metal_has)": "Ga at 1.86 Å (4 O), In at 2.24 Å (5 O), In at 2.26 Å (7 O), In at 2.32 Å (5 O)", "initial-state_shift_in_r²SCAN_eV": 0.0, "shift_with_the_hole_eV": {"r²SCAN": -0.02, "LAK": -0.03, "HSE06": -0.01}}, {"line": "O 1s of atom 140", "neighbours_(and_how_many_O_each_metal_has)": "Ga at 1.85 Å (4 O), In at 2.15 Å (5 O), In at 2.28 Å (6 O)", "initial-state_shift_in_r²SCAN_eV": 0.09, "shift_with_the_hole_eV": {"r²SCAN": 0.01, "LAK": 0.04, "HSE06": 0.01}}, {"line": "O 1s of atom 149", "neighbours_(and_how_many_O_each_metal_has)": "Ga at 1.88 Å (6 O), Ga at 1.92 Å (5 O), Zn at 1.94 Å (4 O), Zn at 2.37 Å (5 O)", "initial-state_shift_in_r²SCAN_eV": -0.08, "shift_with_the_hole_eV": {"r²SCAN": 0.06, "LAK": 0.04, "HSE06": 0.05}}, {"line": "O 1s of atom 162", "neighbours_(and_how_many_O_each_metal_has)": "In at 2.09 Å (5 O), In at 2.09 Å (5 O), Zn at 2.17 Å (5 O), In at 2.39 Å (7 O)", "initial-state_shift_in_r²SCAN_eV": 0.33, "shift_with_the_hole_eV": {"r²SCAN": 0.13, "LAK": 0.13, "HSE06": 0.15}}], "initial-state_shifts_of_all_its_atoms_in_r²SCAN_eV": {"In": {"atoms": 36, "standard_deviation": 0.25, "least": -0.62, "most": 0.59, "mean_by_neighbours,_where_three_or_more_have_them": {"the 19 with 5 O": 0.03, "the 16 with 6 O": -0.06}}, "Ga": {"atoms": 24, "standard_deviation": 0.22, "least": -0.46, "most": 0.39, "mean_by_neighbours,_where_three_or_more_have_them": {"the 18 with 4 O": 0.03, "the 5 with 5 O": -0.05}}, "Zn": {"atoms": 12, "standard_deviation": 0.24, "least": -0.49, "most": 0.31, "mean_by_neighbours,_where_three_or_more_have_them": {"the 7 with 4 O": 0.08, "the 5 with 5 O": -0.12}}, "O": {"atoms": 102, "standard_deviation": 0.33, "least": -0.81, "most": 0.77, "mean_by_neighbours,_where_three_or_more_have_them": {"the 3 with Ga3": 0.6, "the 19 with In2Ga": -0.05, "the 5 with In2Ga2": 0.29, "the 6 with In2GaZn": 0.14, "the 7 with In3": -0.37, "the 7 with In3Ga": 0.18, "the 12 with In3Zn": -0.05, "the 6 with In4": -0.09, "the 13 with InGa2": 0.14, "the 10 with InGaZn": -0.14}}}, "mean_binding_energy_of_O_1s_less_a_metal_line's,_less_the_same_in_its_crystalline_oxide_eV": {"In 3d, against In₂O₃": {"r²SCAN": 0.08, "LAK": 0.08, "HSE06": 0.06}, "Ga 2p, against β-Ga₂O₃": {"r²SCAN": -0.41, "LAK": -0.39, "HSE06": -0.4}, "Zn 2p, against ZnO": {"r²SCAN": -0.42, "LAK": -0.41, "HSE06": -0.38}}, "mean_seconds_for_one_hole_on_16_vCPUs,_with_the_last_two_starting_from_r²SCAN's_orbitals": {"the start in PBEsol": 279, "r²SCAN": 422, "LAK": 582, "HSE06": 3001}, "run_times": ["r²SCAN ground state, with core levels and field gradients, in VASP (174 atoms): 574 s on 16 vCPUs (Intel Xeon).", "single points with a core hole in r²SCAN, then LAK, then HSE06, in VASP, 14 runs (174 atoms): 3,042 to 6,136 s each on 16 vCPUs (AMD EPYC, Intel Xeon).", "LAK ground state, with core levels and field gradients, in VASP (174 atoms): 831 s on 16 vCPUs (AMD EPYC).", "HSE06 ground state, with core levels and field gradients, in VASP (174 atoms): 4,190 s on 16 vCPUs (AMD EPYC)."]}